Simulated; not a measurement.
{"formula": "La2In5Sn", "space_group": "Pbam", "property": "Bader charges", "method": {"name": "r²SCAN, with Bader's analysis of the density", "program": "our DFT code", "known_error": "In our tests on over 100 crystals, our DFT code's and VASP's mean charges of an element differed by 0.01 e in the median, and by about 0.3 e at most, in perchlorates, where our DFT code's match a calculation with all the electrons."}, "notes": ["A Bader charge is not an oxidation state: in a salt it's usually smaller, and in an alloy it also counts how the atoms share the space.", "Our own script averages the atoms' charges, and gives any maximum of the density on a bond between two like atoms of a non-metal or metalloid to those atoms.", "Electrons between the atoms, as in an electride, count as an atom's unless the density has a maximum there.", "The values leave out spin–orbit coupling."], "structure": {"cell": {"a": 6.79, "b": 13.538, "c": 4.736}, "sites": [["La", "4g", 0.2398, 0.378, 0], ["In", "2b", 0, 0, 0.5], ["In", "4g", 0.2385, 0.1285, 0], ["In", "4h", 0.0093, 0.7508, 0.5], ["Sn", "2d", 0, 0.5, 0.5]], "relaxed_in": "r²SCAN", "starting_structure": "a calculated one from the Alexandria database"}, "values": {"mean_charges_e": {"La": 1.25, "In": -0.36, "Sn": -0.69}, "mean_basin_volumes_Å3": {"La": 23.7, "In": 27.9, "Sn": 30.9}}, "ground_state": {"method": "r²SCAN", "program": "our DFT code", "energy_above_hull_meV_per_atom": 1, "magnetic_order": "none"}, "run_times": {"this_property": ["Our DFT code, r²SCAN single point with Bader charges (16 atoms, 216 k-points): 20 s on 16 vCPUs (AMD EPYC)."]}}